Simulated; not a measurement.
{"formula": "NaGd3Ti2Sb2O14", "space_group": "C2/m", "property": "band gap", "method": {"name": "HSE06, without phonons or spin–orbit coupling, but for the values that name the coupling", "program": "dft", "known_error": "In our tests on 35 oxides of early transition metals to which it gave over 4 eV, HSE06's gap was always wider than the measured one, mostly an edge of absorption, by 1.0 eV on average."}, "notes": ["That is with the moments along c, and is only an estimate, since a magnet's band edges may be other states in the two methods.", "The remaining notes are on the crystal's structure and ground state.", "r²SCAN can choose the wrong magnetic order, or give one to a crystal that really has none."], "caution": "The crystal's structure or ground state is in some doubt; see the notes after the results.", "structure": {"cell": {"a": 12.477, "b": 7.33, "c": 7.197, "beta": 124.6}, "sites": [["Na", "2a", 0, 0, 0], ["Gd", "2c", 0, 0, 0.5], ["Gd", "4e", 0.25, 0.25, 0], ["Ti", "2b", 0, 0.5, 0], ["Ti", "2d", 0, 0.5, 0.5], ["Sb", "4f", 0.25, 0.25, 0.5], ["O", "4i", 0.1305, 0, 0.8713], ["O", "4i", 0.1727, 0, 0.4278], ["O", "4i", 0.4291, 0, 0.1815], ["O", "8j", 0.1236, 0.2996, 0.5761], ["O", "8j", 0.1297, 0.3081, 0.1784]], "relaxed_in": "r²SCAN", "starting_structure": "a calculated one from the Alexandria database"}, "values": {"band_gap_eV": 4.11, "gap_type": "direct", "valence_top_at": "Γ", "conduction_bottom_at": "Γ", "least_direct_gap_eV": 4.11, "band_gap_with_spin_orbit_eV": 4.06}, "ground_state": {"method": "r²SCAN", "program": "dft", "energy_above_hull_meV_per_atom": 0, "band_gap_eV": 2.85, "band_gap_with_spin_orbit_eV": 2.8, "magnetic_order": "ferrimagnetic", "kind_of_order_is_decided_in_this_method": false}, "notes_on_the_results": {"notes": ["Both edges belong to the majority spin.", "The gap with spin–orbit coupling is HSE06's, less the 0.05 eV that the coupling takes from the gap in r²SCAN on this structure.", "The remaining notes are on the crystal's structure and ground state.", "The magnetic order is undecided, since the lowest states are too close to rank with confidence."]}, "run_times": {"this_property": ["HSE06 single point with band energies (22 atoms, 3×3×3 k-mesh, bands at 6 k-points, spin-polarised): 74 s on 16 vCPUs (Intel Xeon)."]}}